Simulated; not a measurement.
{"reaction": "TeCl(OtBu) → TeCl + OtBu", "what": "Loss of OtBu from (tert-butoxo)chlorotellurium as a radical, in the gas", "ligands": {"OtBu": "tert-butoxo"}, "about": "Each species is calculated as one uncharged molecule in vacuum, in its lowest form found, whatever its form in a real solid, liquid or vapour. Molecules are chosen to fill series, and some have never been made.", "series": ["Loss of OtBu from MCl(OtBu) as a radical, in the gas", "Loss of X from TeClX as a radical, in the gas", "Loss of OtBu from Te(OtBu)Z as a radical, in the gas"], "method": {"program": "The DFT code, in Gaussian basis sets, with all electrons and scalar relativity (X2C).", "structures": "Shapes, conformers and spins were searched with the learned potential OrbMol-v2. The lowest few of each spin were then relaxed in PBE0-D3(BJ), which also gave the harmonic vibrations. That used x2c-TZVPPall on C and H, and the energies' basis on other atoms.", "energies": "Single points on those structures, each with a search for lower electronic states, in x2c-TZVPPall (quadruple zeta from K on) with added diffuse functions, and with no counterpoise correction. Open shells are unrestricted, and so is a singlet where that lowers it. Each species has the spin that is lowest in ωB97M-V, which is the main method. ωB97M(2) is a double hybrid.", "CCSD(T)": "On restricted Hartree–Fock orbitals, in x2c-TZVPPall, plus MP2's change on going to x2c-QZVPPall with added diffuse functions. Hf to Hg instead have cc-pwCVTZ-PP and cc-pwCVQZ-PP, with core potentials. The valence is correlated, with any shells just under it, and the rest is frozen. It isn't extrapolated to a complete basis.", "thermal_terms": "An ideal gas at 1 bar, of rigid rotors with PBE0-D3(BJ)'s unscaled harmonic vibrations. The entropy of modes under about 100 cm⁻¹ is damped by Grimme's formula. Only one conformer counts, so entropies and free energies of floppy molecules are rough. All the methods share these terms, and the spin–orbit shift.", "charges_and_bond_orders": "Intrinsic charges and spin populations come from the DFT code's own form of intrinsic atomic orbitals, and bond orders are Wiberg–Mayer indices in similar orbitals.", "spin_orbit_coupling": "Its shift is that of self-consistent two-component PBE0, in a triple-zeta basis with spin–orbit core potentials on heavy atoms. A light degenerate radical has its first-order lowering instead, and a free F, Cl or Br atom has its hydride's shift plus that lowering (an atom's from the DFT code's built-in PBE atom)."}, "check_against_measurements": "This reaction counts as unchecked, as the check had too few cases like it. On 36 measured main-group bond enthalpies (nearly all to H, halogens or alkyls, and none of them to Ga or In), ωB97M-V is off by a mean of 10 kJ/mol (3.1%), and passes the marks that were set beforehand.", "check_of_the_search": "Of 139 random reactions that were searched again, with 2.5 times the effort and other random starts, 0 of 263 species and 2 of 32 saddles came out over 4 kJ/mol lower. The largest fall in a barrier was 41 kJ/mol (13%). The reaction enthalpies moved by a mean of 0.1 kJ/mol (0.04%). That leaves out 1 whose repeat hadn't ended.", "doubts": ["TeCl has a degenerate ground state, whose spin–orbit lowering (about 22 kJ/mol to first order) is treated only roughly, and may be missed in part or wholly. Every method shares that error."], "products_less_reactants": {"enthalpy_at_298_K_kJ_per_mol": {"ωB97M-V": 220.9, "PBE0-D3(BJ)": 215.6, "r²SCAN-D4": 212.6, "ωB97M(2)": 235.8, "CCSD(T)": 233.7}, "agreement": "The 5 values agree on its sign. They span 23 kJ/mol, or 10% of ωB97M-V's.", "its_parts_kJ_per_mol": {"ωB97M-V electronic energy": 253.5, "spin–orbit shift": -25.6, "PBE0-D3(BJ) zero-point energy": -8.9, "heating to 298 K": 1.8}, "PBE0-D3(BJ)_entropy_at_298_K_J_per_mol_K": 163, "ωB97M-V_Gibbs_energy_at_1_bar_kJ_per_mol": {"298 K": 172, "500 K": 138, "700 K": 103}, "D3(BJ)_dispersion's_part_of_PBE0's_value_kJ_per_mol": 15.0}, "the_broken_bond_in_PBE0-D3(BJ)": {"ligand": "OtBu", "distances_Å": {"Te–O": 1.932}, "bond_order": 0.86, "relaxed_force_constant_N_per_m": 337, "ligand's_intrinsic_charge_e": -0.37, "ligand's_Bader_charge_e": -0.52, "electronic_energy_to_part_the_unrelaxed_fragments_kJ_per_mol": 256, "their_relaxation_afterwards_kJ_per_mol": {"the rest": -1, "the ligand": -8}}, "ceilings_on_the_rate": {"method": "A rough ceiling, as no path was searched: the equilibrium constant, times the rate at which the two products would rejoin if every collision of hard spheres 5 Å across did so, and at most kT/h. A barrier to rejoining, a change of spin or the need to line up makes the real rate lower, perhaps by powers of ten. It's the forward rate alone, in the high-pressure limit, so a small molecule at a reactor's pressure can be far slower, and a surface far faster. The rates aren't checked against measurements, and an error of 10 kJ/mol changes one 8-fold at 300 °C. The methods share their entropies, whose error can be tenfold too, and isn't in the spread.", "200 °C": {"log10_of_the_rate_per_s": {"ωB97M-V": -6.0, "PBE0-D3(BJ)": -5.4, "r²SCAN-D4": -5.1, "ωB97M(2)": -7.6, "CCSD(T)": -7.4}, "spread_across_methods_in_powers_of_ten": 2.6, "in_ωB97M-V": {"set_by": "the products' parting", "ΔH_kJ_per_mol": 220, "log10_of_the_prefactor_of_exp(−ΔH/RT)_per_s": 18.3}}, "300 °C": {"log10_of_the_rate_per_s": {"ωB97M-V": -1.7, "PBE0-D3(BJ)": -1.2, "r²SCAN-D4": -1.0, "ωB97M(2)": -3.1, "CCSD(T)": -2.9}, "spread_across_methods_in_powers_of_ten": 2.1, "in_ωB97M-V": {"set_by": "the products' parting", "ΔH_kJ_per_mol": 219, "log10_of_the_prefactor_of_exp(−ΔH/RT)_per_s": 18.2}}, "400 °C": {"log10_of_the_rate_per_s": {"ωB97M-V": 1.3, "PBE0-D3(BJ)": 1.7, "r²SCAN-D4": 1.9, "ωB97M(2)": 0.1, "CCSD(T)": 0.3}, "spread_across_methods_in_powers_of_ten": 1.8, "in_ωB97M-V": {"set_by": "the products' parting", "ΔH_kJ_per_mol": 218, "log10_of_the_prefactor_of_exp(−ΔH/RT)_per_s": 18.2}}}, "species": [{"species": "TeCl(OtBu)", "name": "(tert-butoxo)chlorotellurium", "formula": "C4H9ClOTe", "spin": "singlet", "starts_relaxed": {"by the learned potential": 32, "by DFT, until clearly higher": 1}, "in_PBE0-D3(BJ)": {"bonds_to_the_centre": [{"ligand": "Cl", "count": 1, "distances_Å": {"Te–Cl": 2.341}, "bond_order": 0.85, "relaxed_force_constant_N_per_m": 216, "ligand's_intrinsic_charge_e": -0.34}, {"ligand": "OtBu", "count": 1, "distances_Å": {"Te–O": 1.932}, "bond_order": 0.86, "relaxed_force_constant_N_per_m": 337, "ligand's_intrinsic_charge_e": -0.37}], "angles_degrees": {"Cl–Te–O": [99]}, "centre's_charge_e": {"intrinsic": 0.71, "Bader": 1.01}, "dipole_moment_D": 2.52, "highest_filled_level_eV": -6.19, "orbital_gap_eV": 4.13, "zero_point_energy_kJ_per_mol": 332.4, "entropy_at_298_K_J_per_mol_K": 412, "strongest_harmonic_infrared_bands_[cm⁻¹,km/mol]": [[365, 43], [906, 87], [1201, 104], [1391, 51], [3144, 46]], "atoms_Å": "Te 0.000 0.000 0.000; Cl 0.123 -1.305 -1.939; C 2.158 -0.617 2.575; C 1.523 -1.778 1.831; C 1.200 -2.918 2.781; C 2.411 -2.254 0.697; O 0.220 -1.384 1.329; H 1.501 -0.273 3.376; H 3.110 -0.918 3.015; H 2.353 0.216 1.895; H 0.529 -2.577 3.570; H 2.115 -3.297 3.241; H 0.717 -3.733 2.242; H 3.363 -2.613 1.092; H 1.932 -3.064 0.147; H 2.623 -1.441 -0.001"}}, {"species": "TeCl", "name": "tellurium monochloride", "formula": "ClTe", "spin": "doublet", "⟨S²⟩_in_ωB97M-V": 0.753, "starts_relaxed": {"by the learned potential": 8, "by DFT, until clearly higher": 1}, "in_PBE0-D3(BJ)": {"bonds_to_the_centre": [{"ligand": "Cl", "count": 1, "distances_Å": {"Te–Cl": 2.31}, "bond_order": 1.04, "relaxed_force_constant_N_per_m": 254, "ligand's_intrinsic_charge_e": -0.27}], "centre's_charge_e": {"intrinsic": 0.27, "Bader": 0.44}, "centre's_intrinsic_spin_population": 0.92, "dipole_moment_D": 1.35, "highest_filled_level_eV": -6.43, "orbital_gap_eV": 2.1, "zero_point_energy_kJ_per_mol": 2.4, "entropy_at_298_K_J_per_mol_K": 253, "strongest_harmonic_infrared_bands_[cm⁻¹,km/mol]": [[394, 27]], "atoms_Å": "Te 0.000 0.000 0.000; Cl -0.025 -2.109 0.943"}}, {"species": "OtBu", "name": "tert-butoxyl radical", "formula": "C4H9O", "smiles": "CC(C)(C)[O]", "spin": "doublet", "⟨S²⟩_in_ωB97M-V": 0.754}], "run_times": ["search over shapes, conformers and spins, with the learned potential OrbMol-v2, 3 runs (2 to 16 atoms): 8 to 71 s each on 4 vCPUs (AMD EPYC, Intel Xeon).", "PBE0-D3(BJ) relaxations and vibrations, in the DFT code (16 atoms): 142 s on 8 vCPUs (AMD EPYC).", "single points in four functionals, with PBE0's charges and bond orders, in the DFT code (16 atoms): 215 s on 8 vCPUs (AMD EPYC).", "PBE0-D3(BJ) relaxations and vibrations, in the DFT code, 2 runs (2 to 14 atoms): 47 to 50 s each on 4 vCPUs (AMD EPYC).", "single points in four functionals, with PBE0's charges and bond orders, in the DFT code, 2 runs (2 to 14 atoms): 40 to 85 s each on 4 vCPUs (AMD EPYC).", "PBE0 single points without and with spin–orbit coupling, in the DFT code, 3 runs (2 to 16 atoms): 13 to 50 s each on 4 vCPUs (AMD EPYC).", "CCSD(T) in a triple-zeta basis, and MP2 in a quadruple-zeta one, in the DFT code, 2 runs (14 to 16 atoms): 158 to 216 s each on 16 vCPUs (AMD EPYC, Intel Xeon).", "CCSD(T) in a triple-zeta basis, and MP2 in a quadruple-zeta one, in the DFT code (2 atoms): 16 s on 4 vCPUs (AMD EPYC).", "PBE0-D3(BJ) single points of the two unrelaxed fragments, in the DFT code (14 atoms): 17 s on 4 vCPUs (AMD EPYC)."]}